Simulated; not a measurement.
{"formula": "In2TeSe4", "space_group": "I4/m", "property": "point defect", "of": {"defect": "Br on Se's site"}, "method": {"name": "r²SCAN+rVV10 supercell at one k-point, searched from several starting structures in PBEsol, corrected for its size, and set against HSE06's band edges", "program": "VASP 6.6.1, with our DFT code for the band edges and the permittivity, and pydefect 0.10.1 for the correction", "known_error": "Twenty donors' levels were 0.15 eV from measured ones on average, but the seven deeper than 0.1 eV were 0.4 off and the worst 1.4; formation energies were 0.5 eV off for Schottky and Frenkel pairs, nearly all in halides, and a like calculation of neutral oxygen vacancies was 0.8 eV off."}, "notes": ["Charges from +1 to −3 were calculated, in a supercell of 56 atoms whose images lie 12.8 Å apart. There, at one mean-value k-point, away from Γ, VASP relaxed 20 defect structures with PBEsol, and then, with r²SCAN+rVV10, the best at each charge that the defect held. A relaxation stops, often at its first step in the second functional, once it is predicted to gain under 4 meV more in the first or 8 meV in the second, and that gain is counted. One that runs out of steps may have up to 50 meV left. The size correction (after Kumagai and Oba) uses a static permittivity of 10 to 23 by axis.", "Only the nearest neighbours are listed, so longer bonds may be left out.", "The remaining notes are on the crystal's structure and ground state.", "The gap in r²SCAN+rVV10 is typically 20 to 30% too narrow, by our tests."], "values": {"host_band_gap_eV": 2.05, "stable_charges": [1, -1], "transition_levels": [{"charges": "+1/-1", "above_valence_band_eV": 1.4, "below_conduction_band_eV": 0.66}], "formation_energy_with_fermi_level_at_valence_band_top_eV": {"+1": -0.01, "-1": 2.78, "-2": 5.06, "-3": 7.61}, "formation_energy_with_fermi_level_in_mid_gap_eV": 1.01, "growth_for_these_energies": {"favours_the_defect": "most", "chemical_potentials_from_elements_at_0_K_eV": {"Br": -1.08, "Se": -0.04}, "in_equilibrium_with": ["Br₂ gas at 1000 K and 1 bar", "solid Te₂Se from our own calculations", "solid In₂Se₃ (structure by analogy)"]}}, "structure": {"cell": {"a": 7.566, "c": 6.965}, "sites": [["In", "4d", 0, 0.5, 0.25], ["Te", "2a", 0, 0, 0], ["Se", "8h", 0.1891, 0.3236, 0]], "relaxed_in": "r²SCAN+rVV10", "starting_structure": "a calculated one from the Alexandria database"}, "ground_state": {"method": "r²SCAN+rVV10", "program": "our DFT code", "energy_above_hull_meV_per_atom": 0, "magnetic_order": "none"}, "notes_on_the_results": {"notes": ["Aligned by the mean electrostatic potential, HSE06's valence-band top lies 0.28 eV below r²SCAN+rVV10's, and its conduction-band bottom 0.16 eV above r²SCAN+rVV10's, whose gap is 1.61 eV with the supercell's settings. These values leave out spin–orbit coupling, which hardly changes the ground state's gap. Unless it is said below, a deep level stays put while those edges move, so its depth changes by that edge's shift.", "The level (+1/−1) takes more than one electron at once (negative U), and there the charge 0 lies 0.23 eV higher with its electron self-trapped (and its self-interaction taken out).", "At a charge of +1, it has 2 In at 2.73 Å and 1 Te at 3.18 Å, where Se had 2 In at 2.62 Å and 1 Te at 2.84 Å. At a charge of −1, it has 2 In at 2.81 to 2.91 Å and 2 Se at 3.31 Å, where Se had 2 In at 2.62 Å and 1 Te at 2.84 Å (of which 1 Te is now 3.44 Å away), and lies 1.1 Å off the site, and one Te atom has moved 1.0 Å off its site.", "At a charge of −3 it or the atoms near it can rearrange, but the best such structure that was found misses being stable by 0.73 eV where it comes nearest: it has 1 Te at 3.06 Å, 4 In at 3.08 to 3.21 Å and 2 Se at 3.31 to 3.66 Å, where Se had 2 In at 2.62 Å and 1 Te at 2.84 Å, and lies 0.7 Å off the site, and one Se atom has moved 0.9 Å away from the defect's site.", "The following capture's numbers are only for information, and aren't settled, since one of its two states is never stable. At a charge of 0 the defect can capture a hole from the valence-band top, which frees 1.62 eV. The atoms then move, by 5.8 amu^½ Å in mass-weighted distance, and give 0.74 eV to phonons, so the emission peaks at 0.89 eV. Of that relaxation, 0.11 eV is the correction for the cell's size, mostly for the ions' polarisation beyond it. The motion and its forces are only those within the cell. By the forces that set off that motion, the phonons' mean energy is 14 meV, and so the Huang–Rhys factor is 51. That makes the band 0.24 eV wide at half its height in the cold, and 0.47 eV at 300 K. The two states' parabolas cross 0.27 eV up, which is the classical barrier to capture without light. Any error in HSE06's gap passes into these energies. This capture is at the level (+1/0), 1.62 eV above the valence-band top and 0.43 eV below the conduction-band bottom. That isn't among the levels above, since the state at a charge of 0 misses being stable by 0.23 eV where it comes nearest. In that state the electron traps itself. 48% of its orbital is on one Te, with 30% on one Se and 8% on one Br nearby. The Te's 3 bonds to Se, of 2.62 to 2.85 Å, change by between −0.02 and +0.44 Å, and its bond to Br, of 3.18 Å, lengthens by 0.22 Å.", "With the Fermi level at the valence-band top, the formation energy is 1.61 eV at a charge of 0. By these runs that charge is never stable.", "Br₂ is taken as no richer than at 1000 K and 1 bar, and all else is at 0 K. With the Fermi level less than 0.01 eV above the valence-band top its energy is below zero, so it would form until it had pushed the Fermi level back."]}, "run_times": {"this_property": ["Our DFT code, r²SCAN single point, 2 runs (7 atoms): 5 s (45 k-points) and 33 s (192 k-points) on 4 vCPUs (Intel Xeon Platinum 8488C).", "Our DFT code, r²SCAN single point with band energies, 5 runs (7 atoms): from 5 s (45 k-points, bands at 43 k-points) to 15 s (45 k-points, bands at 57 k-points) on 4 vCPUs, summing to 53 s.", "Our DFT code, HSE06 single point with band energies (7 atoms, 45 k-points, bands at 7 k-points): 72 s on 16 vCPUs (Intel Xeon).", "Our DFT code, r²SCAN DFPT Γ-point phonons, permittivity and Born charges with their ground state (7 atoms, 72 k-points, 6×6×6 k-mesh for the density and further k-points of its own for the field's response): 3.3 min on 4 vCPUs (Intel Xeon Platinum 8375C).", "pydefect, finite-size charge corrections, 29 runs: 2 to 4 s each on 4 vCPUs (Intel Xeon), summing to 66 s.", "Its runs, timed or not, include those on the perfect crystal, and any on an element, but not those behind its hull of competing phases."]}}